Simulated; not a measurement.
{"formula": "Ho2In", "space_group": "P6_3/mmc", "property": "magnetic ground state among collinear orders", "method": {"name": "r²SCAN", "program": "our DFT code", "known_error": "On metals with no moment on V to Ni or in an f shell in our tests, it told rightly whether a magnet has a net moment or is an antiferromagnet in 4 of 7, gave moments to 7 of 18 that have no magnetic order, and made weak magnets' moments several times too large. Its competing phases and elements may have used one too. Put on one zero, their energies agreed within 0.13 meV per atom in nine of ten, but about one magnetic run in fifty ended in another state."}, "notes": ["The moments are spins alone, and a site's is that within a sphere whose radius is about 0.4 of its atom's shortest bond.", "A label such as Ho1 counts that element's sites, in the structure's order.", "The polarisation is averaged over about 0.1 eV.", "Ho is calculated as trivalent, with its 4f electrons held in the core, so their moment and levels are left out. Its PAW file is pslibrary's, regenerated with an added f projector that was set by agreement with VASP."], "caution": "Some of these results are doubtful; see the notes after them.", "structure": {"cell": {"a": 5.334, "c": 6.675}, "sites": [["Ho", "2a", 0, 0, 0], ["Ho", "2c", "1/3", "2/3", 0.25], ["In", "2d", "1/3", "2/3", 0.75]], "relaxed_in": "r²SCAN", "starting_structure": "a measured one from the Crystallography Open Database"}, "values": {"magnetic_order_without_4f_moments": "ferromagnetic", "kind_of_order_is_decided_in_this_method": false, "net_moment_without_4f_moments_μB_per_formula_unit": 0.76, "magnetisation_without_4f_moments_T": 0.11, "site_moments_without_4f_moments_μB": {"Ho1": 0.27, "Ho2": 0.15, "In": -0.04}, "spin_polarisation_at_fermi_level_percent_without_4f_moments": 60, "list_of_orders": [{"order": "parallel spins", "energy_meV_per_magnetic_atom": 0}, {"order": "spins opposed in half of the Ho1–Ho1 pairs at 3.34 Å and none at 5.33 Å", "energy_meV_per_magnetic_atom": 3.1}, {"order": "spins opposed in none of the Ho1–Ho1 pairs at 3.34 Å and 2/3 at 5.33 Å", "energy_meV_per_magnetic_atom": 4.1}, {"order": "spins opposed in half of the Ho1–Ho1 pairs at 3.34 Å and 1/3 at 5.33 Å", "energy_meV_per_magnetic_atom": 4.3}]}, "measured": ["The measured magnetic order is ferromagnetic, by resistivity and magnetisation, at low temperature (Bhattacharyya et al., The European Physical Journal B, 2009). The calculation holds the 4f electrons of Ho in the core, and so leaves out their moments.", "A real order can be non-collinear, or repeat over a longer distance than any of the few arrangements that are calculated."], "ground_state": {"method": "r²SCAN", "program": "our DFT code", "energy_above_hull_meV_per_atom": 0}, "notes_on_the_results": {"notes": ["By their coarse meshes of k-points, the list's energies can be several meV off.", "Its only moments lie outside the 4f shells of Ho. The real crystal's order would be set by the 4f moments, which are left out.", "An estimate puts this formula's other structure higher. It rests on a stored DFT result in VASP's r²SCAN, shifted by a fit to the scale of our DFT code's r²SCAN. Only the shift depends on a structure that a learned potential relaxed.", "The magnetic order is undecided, since the lowest states are too close to rank with confidence. One of them has opposed spins and no net moment, and the values are for another. DFT often gives a metal weak moments, outside its 4f shells, that the real one lacks, so this one's may not be real.", "This is the lowest state found from eight collinear starts. The list's distances and energies, per Ho, are from rougher runs with fewer k-points, on the structure relaxed from parallel spins. With the two compared states relaxed and with the full k-points, the best other state lies 1.3 meV per Ho higher. The list leaves out the state without moments, which lies at +8.2."]}}